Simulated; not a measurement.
{"formula": "Mg7Ga5", "space_group": "C2/m", "property": "relaxed structure and formation energy", "method": {"name": "r²SCAN", "program": "dft", "known_error": "On alloys and other crystals with few anions or none in our tests, it missed measured formation enthalpies by 0.05 eV per atom and volumes by 1.5% on average. Its competing phases and elements may have used any of our builds. Put on one zero, their energies agreed within 0.13 meV per atom in nine of ten, but about one magnetic run in fifty ended in another state."}, "notes": ["A learned potential took the relaxation's first steps, and DFT finished it. No distortion of lower symmetry was looked for, except any that an order of spins or orbitals brings, so the crystal may be unstable against one.", "The hull is built from a list of measured and predicted phases of these elements, in the same method. Most of those were relaxed by a learned potential and then loosely by DFT, which in a few left the potential's cell as it was.", "The states at the Fermi level are averaged over about 0.1 eV.", "A label such as Mg1 counts that element's sites, in the structure's order.", "The formation energy is relative to hcp Mg and α-Ga.", "Our list of phases has no other structure of this formula, so none was compared."], "caution": "Some of these results are doubtful; see the notes after them.", "structure": {"cell": {"a": 14.954, "b": 3.157, "c": 12.015, "beta": 123.72}, "sites": [["Mg", "2a", 0, 0, 0], ["Mg", "4i", 0.1235, 0, 0.7514], ["Mg", "4i", 0.1757, 0, 0.5323], ["Mg", "4i", 0.4383, 0, 0.7382], ["Ga", "2d", 0, 0.5, 0.5], ["Ga", "4i", 0.2042, 0, 0.2239], ["Ga", "4i", 0.3354, 0, 0.0119]], "relaxed_in": "r²SCAN", "before_relaxation": {"source": "a calculated one from the Alexandria database", "space_group": "C2/m", "cell": {"a": 14.98, "b": 3.261, "c": 11.861, "beta": 122.88}, "sites": [["Mg", "2a", 0, 0, 0], ["Mg", "4i", 0.123, 0, 0.7549], ["Mg", "4i", 0.1768, 0, 0.5328], ["Mg", "4i", 0.4378, 0, 0.7382], ["Ga", "2d", 0, 0.5, 0.5], ["Ga", "4i", 0.2066, 0, 0.2239], ["Ga", "4i", 0.3365, 0, 0.0111]]}}, "values": {"formation_energy_eV_per_atom": -0.06, "energy_above_hull_meV_per_atom": 104, "cohesive_energy_eV_per_atom": 2.24, "band_gap_eV": 0.0, "states_at_fermi_level_per_eV_per_atom": 0.36, "unenhanced_sommerfeld_coefficient_mJ_per_K2_per_mol_of_atoms": 0.84, "density_g_per_cm3": 3.65, "volume_Å3_per_atom": 19.66, "magnetic_order": "none", "dimensions_of_bonding": 3, "is_polar": false, "nearest_neighbours_Å": {"Mg–Ga": 2.73, "Ga–Ga": 2.88}, "neighbours": {"Mg1": "6 Ga (2 at 2.73 and 4 at 2.99 Å) and 6 Mg (2 at 3.16 and 4 at 3.17 Å) [cuboctahedron]", "Mg2": "7 Ga (2 at 2.89, 3 at 2.97 and 2 at 3.00 Å) and 5 Mg (2 at 3.11, 1 at 3.13 and 2 at 3.16 Å) [anticuboctahedron]", "Mg3": "4 Ga (2 at 2.90 and 2 at 2.91 Å) and 8 Mg at 3.13 to 3.28 Å [anticuboctahedron]", "Mg4": "4 Ga (2 at 2.88, 1 at 3.03 and 1 at 3.46 Å) and 9 Mg at 3.11 to 3.28 Å", "Ga1": "10 Mg (4 at 2.90, 4 at 2.97 and 2 at 3.46 Å) and 2 Ga at 3.16 Å", "Ga2": "7 Mg at 2.73 to 2.91 Å and 4 Ga (2 at 3.00 and 2 at 3.16 Å)", "Ga3": "6 Ga (2 at 2.88, 2 at 3.00 and 2 at 3.16 Å) and 6 Mg at 2.97 to 3.03 Å [cuboctahedron]"}, "lowest_mixture_of_other_formulas": [{"formula": "Mg2Ga", "space_group": "P-62c", "share_of_atoms": 0.5, "formation_energy_eV_per_atom": -0.154, "structure_is_from": "the Materials Project"}, {"formula": "MgGa", "space_group": "Cmcm", "share_of_atoms": 0.5, "formation_energy_eV_per_atom": -0.173, "structure_is_by_analogy": true}], "energy_above_that_mixture_meV_per_atom": 104}, "notes_on_the_results": {"notes": ["In a separate calculation of its elastic constants at 0 K, a strain lowered the structure's energy, so it came out mechanically unstable. These values are for it undistorted.", "No moments survive from a start with parallel spins."]}, "run_times": {"relaxation_and_ground_state": ["The learned potential PET-MAD, first guess at the structure, which DFT may not use (12 atoms): 10 s on 4 vCPUs (AMD EPYC).", "r²SCAN single point, 2 runs (12 atoms): 12 s (144 k-points, light settings) and 14 s (48 k-points, spin-polarised) on 4 vCPUs (AMD EPYC).", "r²SCAN single point, 2 runs (12 atoms): 8 s (144 k-points, spin-polarised, light settings) and 10 s (400 k-points) on 16 vCPUs (AMD EPYC).", "r²SCAN relaxation (12 atoms, 225 k-points, 6 steps): 16 s on 16 vCPUs (AMD EPYC).", "r²SCAN single point with band energies (12 atoms, 225 k-points, bands at 261 k-points): 14 s on 16 vCPUs (AMD EPYC).", "Together these used 15 vCPU-minutes."]}}